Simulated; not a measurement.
{"formula": "Hf2Pt2GaSb", "space_group": "I-42d", "property": "relaxed structure and formation energy", "method": {"name": "r²SCAN", "program": "dft", "known_error": "On alloys and other crystals with few anions or none in our tests, it missed measured formation enthalpies by 0.05 eV per atom and volumes by 1.5% on average. Its competing phases and elements may have used one too. Put on one zero, their energies agreed within 0.13 meV per atom in nine of ten, but about one magnetic run in fifty ended in another state."}, "notes": ["A learned potential took the relaxation's first steps, and DFT finished it. No distortion of lower symmetry was looked for, except any that an order of spins or orbitals brings, so the crystal may be unstable against one.", "The values with spin–orbit coupling rest on a further run, with no atom moved. All the others leave it out.", "The hull is built from a list of measured and predicted phases of these elements, in the same method. Most of those were relaxed by a learned potential and then loosely by DFT, which in a few left the potential's cell as it was.", "In our tests the cohesive energies of 22 transition metals missed by 0.4 eV per atom on average, and a compound carries its elements' errors in proportion.", "Our list of phases has no other structure of this formula, so none was compared.", "In an intermetallic compound, boride, carbide or silicide of a transition metal, the gap in r²SCAN can be too wide as well as too narrow.", "With spin–orbit coupling a gap in r²SCAN is usually too narrow, so it needn't be nearer the real one than the gap without."], "structure": {"cell": {"a": 6.26, "c": 12.493}, "sites": [["Hf", "8c", 0, 0, 0.2443], ["Pt", "8d", 0.245, 0.25, 0.125], ["Ga", "4a", 0, 0, 0], ["Sb", "4b", 0, 0, 0.5]], "relaxed_in": "r²SCAN", "before_relaxation": {"source": "a calculated one from the Open Quantum Materials Database", "space_group": "I-42d", "cell": {"a": 6.292, "c": 12.554}, "sites": [["Hf", "8c", 0, 0, 0.2444], ["Pt", "8d", 0.245, 0.25, 0.125], ["Ga", "4a", 0, 0, 0], ["Sb", "4b", 0, 0, 0.5]]}}, "values": {"formation_energy_eV_per_atom": -1.077, "energy_above_hull_meV_per_atom": 0, "cohesive_energy_eV_per_atom": 5.99, "band_gap_eV": 1.11, "gap_is_direct": true, "least_direct_gap_eV": 1.11, "density_g_per_cm3": 12.73, "volume_Å3_per_atom": 20.4, "magnetic_order": "none", "formation_energy_with_spin_orbit_eV_per_atom": -1.076, "band_gap_with_spin_orbit_eV": 1.0, "least_direct_gap_with_spin_orbit_eV": 1.0, "dimensions_of_bonding": 3, "is_polar": false, "nearest_neighbours_Å": {"Hf–Pt": 2.65, "Pt–Ga": 2.69, "Pt–Sb": 2.73}, "neighbours": {"Hf": "4 Pt (2 at 2.65 and 2 at 2.77 Å), 3 Ga (1 at 3.05 and 2 at 3.13 Å) and 3 Sb (2 at 3.13 and 1 at 3.19 Å)", "Pt": "4 Hf (2 at 2.65 and 2 at 2.77 Å), 2 Ga at 2.69 Å and 2 Sb at 2.73 Å", "Ga": "4 Pt at 2.69 Å and 6 Hf (2 at 3.05 and 4 at 3.13 Å)", "Sb": "4 Pt at 2.73 Å and 6 Hf (4 at 3.13 and 2 at 3.19 Å)"}, "lowest_mixture_of_other_formulas": [{"formula": "HfPtGa", "space_group": "P-62c", "share_of_atoms": 0.5, "formation_energy_eV_per_atom": -1.044, "structure_is_from": "the Materials Project"}, {"formula": "Hf3Pt4Sb4", "space_group": "I-42m", "share_of_atoms": 0.367, "formation_energy_eV_per_atom": -0.962, "structure_is_from": "OQMD"}, {"formula": "HfPt", "space_group": "Cmcm", "share_of_atoms": 0.067, "formation_energy_eV_per_atom": -1.221, "structure_is_from": "the Materials Project"}, {"formula": "HfSb", "space_group": "Cmcm", "share_of_atoms": 0.067, "formation_energy_eV_per_atom": -0.624, "structure_is_from": "the Materials Project"}], "energy_above_that_mixture_meV_per_atom": -79}, "notes_on_the_results": {"notes": ["The formation energy is relative to hcp Hf, fcc Pt, α-Ga and rhombohedral Sb.", "The relaxed crystal is itself among the listed phases, one from OQMD.", "No moments survive from a start with parallel spins.", "The band gap is direct, at Γ."]}, "run_times": {"relaxation_and_ground_state": ["The learned potential PET-MAD, first guess at the structure, which DFT may not use (12 atoms): 13 s on 4 vCPUs (AMD EPYC).", "r²SCAN single point, 3 runs (12 atoms): from 23 s (36 k-points, spin-polarised) to 31 s (32 k-points) on 4 vCPUs (AMD EPYC), summing to 77 s.", "r²SCAN relaxation (12 atoms, 36 k-points, 5 steps): 25 s on 4 vCPUs (AMD EPYC).", "r²SCAN single point with band energies, 2 runs (12 atoms, 36 k-points): 32 s (bands at 13 k-points) and 56 s (bands at 39 k-points) on 4 vCPUs (AMD EPYC).", "r²SCAN+SOC single point with band energies, 2 runs (12 atoms, 32 k-points): 24 s (bands at 10 k-points) and 27 s (with a search for the band edges over many further k-points) on 16 vCPUs (AMD EPYC).", "Together these used 27 vCPU-minutes."]}}